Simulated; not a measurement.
{"reaction": "BMe2(NHtBu) → BMe2(NH2) + Me2C=CH2", "what": "Loss of an alkene from NHtBu in (tert-butylamino)dimethylborane, in the gas", "ligands": {"Me": "methyl", "NHtBu": "tert-butylamido", "NH2": "amido"}, "about": "Each species is calculated as one uncharged molecule in vacuum, in its lowest form found, whatever its form in a real solid, liquid or vapour. Molecules are chosen to fill series, and some have never been made.", "series": ["Loss of an alkene from NHtBu in MMe2(NHtBu), in the gas", "Loss of an alkene from X in BMe2X, in the gas", "Loss of an alkene from NHtBu in B(NHtBu)Z2, in the gas"], "method": {"program": "The DFT code, in Gaussian basis sets, with all electrons and scalar relativity (X2C).", "structures": "Shapes, conformers and spins were searched with the learned potential OrbMol-v2. The lowest few of each spin were then relaxed in PBE0-D3(BJ), which also gave the harmonic vibrations. That used x2c-TZVPPall on C and H, and the energies' basis on other atoms.", "energies": "Single points on those structures, each with a search for lower electronic states, in x2c-TZVPPall (quadruple zeta from K on) with added diffuse functions, and with no counterpoise correction. Open shells are unrestricted, and so is a singlet where that lowers it. Each species has the spin that is lowest in ωB97M-V, which is the main method. ωB97M(2) is a double hybrid.", "CCSD(T)": "On restricted Hartree–Fock orbitals, in x2c-TZVPPall, plus MP2's change on going to x2c-QZVPPall with added diffuse functions. Hf to Hg instead have cc-pwCVTZ-PP and cc-pwCVQZ-PP, with core potentials. The valence is correlated, with any shells just under it, and the rest is frozen. It isn't extrapolated to a complete basis.", "thermal_terms": "An ideal gas at 1 bar, of rigid rotors with PBE0-D3(BJ)'s unscaled harmonic vibrations. The entropy of modes under about 100 cm⁻¹ is damped by Grimme's formula. Only one conformer counts, so entropies and free energies of floppy molecules are rough. All the methods share these terms, and the spin–orbit shift.", "charges_and_bond_orders": "Intrinsic charges and spin populations come from the DFT code's own form of intrinsic atomic orbitals, and bond orders are Wiberg–Mayer indices in similar orbitals.", "spin_orbit_coupling": "Only degenerate radicals' first-order lowering is counted, from their PBE0 orbitals, or for a free atom from the DFT code's built-in PBE atom."}, "check_against_measurements": "This kind of step is unchecked, as the check had no such case. On 16 measured enthalpies of reductive elimination (of H2, CH4, SiH4 or a halogen, mostly from groups 13 and 14), ωB97M-V is off by a mean of 11 kJ/mol (3.7%), and passes the marks that were set beforehand.", "check_of_the_search": "Of 139 random reactions that were searched again, with 2.5 times the effort and other random starts, 0 of 263 species and 2 of 32 saddles came out over 4 kJ/mol lower. The largest fall in a barrier was 41 kJ/mol (13%). The reaction enthalpies moved by a mean of 0.1 kJ/mol (0.04%). That leaves out 1 whose repeat hadn't ended.", "products_less_reactants": {"enthalpy_at_298_K_kJ_per_mol": {"ωB97M-V": 56.4, "PBE0-D3(BJ)": 61.3, "r²SCAN-D4": 54.0, "ωB97M(2)": 59.2, "CCSD(T)": 57.1}, "agreement": "The 5 values agree on its sign. They span 7 kJ/mol, or 13% of ωB97M-V's.", "its_parts_kJ_per_mol": {"ωB97M-V electronic energy": 65.9, "spin–orbit shift": 0.0, "PBE0-D3(BJ) zero-point energy": -12.4, "heating to 298 K": 2.9}, "PBE0-D3(BJ)_entropy_at_298_K_J_per_mol_K": 180, "ωB97M-V_Gibbs_energy_at_1_bar_kJ_per_mol": {"298 K": 3, "500 K": -34, "700 K": -71}, "D3(BJ)_dispersion's_part_of_PBE0's_value_kJ_per_mol": 16.1}, "barrier": {"path": "One step, in the reactant's spin, in which a hydrogen moves from the alkyl group's second carbon to the ligand's donor atom, whose bond to that group breaks. No other mechanism was searched, and one may be faster.", "search": "It's the lowest found in 24 tries with the learned potential OrbMol-v2, refined in PBE0-D3(BJ). Only the potential's own saddle, which lies close by, was followed downhill to both sides.", "check_against_measurements": "This kind of step is unchecked, as the check had no such case. A check on 9 measured activation energies (of β-hydride elimination from alkyls of B, Al and Ga, and of the decay of SiH4, Si2H6 and GeH4) missed its marks, as only 5 gave a saddle in PBE0. With ωB97M-V added for such saddles, 9 of the same cases give one, and ωB97M-V is off by a mean of 10 kJ/mol (6.3%), and most on Si2H6, whose saddle lies under its products. Its changes between like molecules are 83% off, and too few are clear for a verdict.", "from_the_separate_reactants_to_the_saddle_without_tunnelling": {"enthalpy_at_298_K_kJ_per_mol": {"ωB97M-V": 334.1, "PBE0-D3(BJ)": 323.4, "r²SCAN-D4": 305.2, "ωB97M(2)": 339.6, "CCSD(T)": 341.5}, "agreement": "The 5 values agree on its sign. They span 36 kJ/mol, or 11% of ωB97M-V's.", "its_parts_kJ_per_mol": {"ωB97M-V electronic energy": 357.6, "spin–orbit shift": 0.0, "PBE0-D3(BJ) zero-point energy": -25.2, "heating to 298 K": 1.7}, "PBE0-D3(BJ)_entropy_at_298_K_J_per_mol_K": 19, "ωB97M-V_Gibbs_energy_at_1_bar_kJ_per_mol": {"298 K": 328, "500 K": 325, "700 K": 322}, "D3(BJ)_dispersion's_part_of_PBE0's_value_kJ_per_mol": 0.4}, "saddle_in_PBE0-D3(BJ)": {"imaginary_wavenumber_cm⁻¹": 2038, "breaking": [{"bond": "C–H", "length_Å": 1.313, "order": 0.45}, {"bond": "N–C", "length_Å": 2.183, "order": 0.29}], "forming": [{"bond": "N–H", "length_Å": 1.457, "order": 0.28}], "moving_hydrogen's_intrinsic_charge_e": 0.32, "centre's_intrinsic_charge_e": 0.34, "atoms_Å": "B 0.000 0.000 0.000; C 1.152 -0.129 1.089; H 1.398 -1.159 1.356; H 2.074 0.365 0.773; H 0.841 0.374 2.014; C 0.046 1.252 -0.972; H 0.154 2.184 -0.404; H 0.935 1.198 -1.612; H -0.826 1.350 -1.622; C -3.044 -2.602 0.825; C -1.625 -2.578 1.267; C -1.336 -1.935 2.573; C -0.709 -3.486 0.684; N -1.004 -0.989 -0.095; H -3.550 -1.657 1.013; H -3.547 -3.387 1.403; H -3.129 -2.866 -0.228; H -1.865 -0.992 2.694; H -0.271 -1.781 2.723; H -1.684 -2.633 3.346; H -1.105 -4.259 0.035; H -0.565 -2.375 0.000; H 0.195 -3.722 1.232; H -1.720 -0.788 -0.786"}}, "rates": {"method": "Transition-state theory for this one path, with no tunnelling or recrossing. It's capped where the step or its reverse would outrun the collisions of hard spheres 5 Å across. It's the forward rate alone, in the high-pressure limit, so a small molecule at a reactor's pressure can be far slower, and a surface far faster. The rates aren't checked against measurements, and an error of 10 kJ/mol changes one 8-fold at 300 °C. The methods share their entropies, whose error can be tenfold too, and isn't in the spread.", "200 °C": {"log10_of_the_rate_per_s": {"ωB97M-V": -22.9, "PBE0-D3(BJ)": -21.8, "r²SCAN-D4": -19.7, "ωB97M(2)": -23.5, "CCSD(T)": -23.8}, "spread_across_methods_in_powers_of_ten": 4.0, "in_ωB97M-V": {"set_by": "the saddle", "ΔH_kJ_per_mol": 335, "log10_of_the_prefactor_of_exp(−ΔH/RT)_per_s": 14.1}}, "300 °C": {"log10_of_the_rate_per_s": {"ωB97M-V": -16.4, "PBE0-D3(BJ)": -15.5, "r²SCAN-D4": -13.8, "ωB97M(2)": -16.9, "CCSD(T)": -17.1}, "spread_across_methods_in_powers_of_ten": 3.3, "in_ωB97M-V": {"set_by": "the saddle", "ΔH_kJ_per_mol": 336, "log10_of_the_prefactor_of_exp(−ΔH/RT)_per_s": 14.1}}, "400 °C": {"log10_of_the_rate_per_s": {"ωB97M-V": -11.8, "PBE0-D3(BJ)": -11.0, "r²SCAN-D4": -9.6, "ωB97M(2)": -12.3, "CCSD(T)": -12.4}, "spread_across_methods_in_powers_of_ten": 2.8, "in_ωB97M-V": {"set_by": "the saddle", "ΔH_kJ_per_mol": 336, "log10_of_the_prefactor_of_exp(−ΔH/RT)_per_s": 14.2}}}, "species": [{"species": "BMe2(NHtBu)", "name": "(tert-butylamino)dimethylborane", "formula": "C6H16BN", "spin": "singlet", "starts_relaxed": {"by the learned potential": 32, "by DFT, until clearly higher": 1}, "in_PBE0-D3(BJ)": {"bonds_to_the_centre": [{"ligand": "Me", "count": 2, "distances_Å": {"B–C": 1.58}, "bond_order": 1.0, "relaxed_force_constant_N_per_m": 355, "ligand's_intrinsic_charge_e": -0.16}, {"ligand": "NHtBu", "count": 1, "distances_Å": {"B–N": 1.401}, "bond_order": 1.37, "relaxed_force_constant_N_per_m": 622, "ligand's_intrinsic_charge_e": -0.02}], "angles_degrees": {"C–B–C": [118], "C–B–N": [117, 125]}, "centre's_charge_e": {"intrinsic": 0.33, "Bader": 2.06}, "dipole_moment_D": 1.33, "highest_filled_level_eV": -7.32, "orbital_gap_eV": 7.06, "zero_point_energy_kJ_per_mol": 571.2, "entropy_at_298_K_J_per_mol_K": 417, "strongest_harmonic_infrared_bands_[cm⁻¹,km/mol]": [[1337, 79], [1379, 128], [1532, 192], [3108, 52], [3136, 90]], "atoms_Å": "B 0.000 0.000 0.000; C -0.029 0.780 1.374; H 0.979 0.774 1.804; H -0.275 1.833 1.212; H -0.703 0.393 2.138; C 0.601 0.739 -1.262; H -0.018 1.604 -1.524; H 1.594 1.143 -1.044; H 0.685 0.112 -2.154; C -2.432 -1.811 1.191; C -1.056 -2.289 0.731; C -0.149 -2.541 1.932; C -1.220 -3.593 -0.042; N -0.450 -1.315 -0.180; H -2.363 -0.870 1.734; H -2.896 -2.550 1.848; H -3.085 -1.657 0.330; H 0.000 -1.635 2.517; H 0.829 -2.895 1.599; H -0.586 -3.299 2.586; H -1.865 -3.449 -0.913; H -0.251 -3.964 -0.384; H -1.673 -4.360 0.588; H -0.353 -1.681 -1.114"}}, {"species": "BMe2(NH2)", "name": "aminodimethylborane", "formula": "C2H8BN", "spin": "singlet", "starts_relaxed": {"by the learned potential": 24, "by DFT, until clearly higher": 1}, "in_PBE0-D3(BJ)": {"bonds_to_the_centre": [{"ligand": "Me", "count": 2, "distances_Å": {"B–C": 1.577}, "bond_order": 1.0, "relaxed_force_constant_N_per_m": 364, "ligand's_intrinsic_charge_e": -0.16}, {"ligand": "NH2", "count": 1, "distances_Å": {"B–N": 1.399}, "bond_order": 1.38, "relaxed_force_constant_N_per_m": 637, "ligand's_intrinsic_charge_e": -0.05}], "angles_degrees": {"C–B–C": [121], "C–B–N": [120]}, "centre's_charge_e": {"intrinsic": 0.37, "Bader": 2.08}, "dipole_moment_D": 1.19, "highest_filled_level_eV": -8.09, "orbital_gap_eV": 7.84, "zero_point_energy_kJ_per_mol": 275.5, "entropy_at_298_K_J_per_mol_K": 307, "strongest_harmonic_infrared_bands_[cm⁻¹,km/mol]": [[553, 159], [1350, 119], [1372, 152], [1639, 137], [3112, 68]], "atoms_Å": "B 0.000 0.000 0.000; C 0.583 -1.411 -0.394; H 1.460 -1.649 0.217; H -0.146 -2.200 -0.185; H 0.875 -1.498 -1.443; C -0.467 0.298 1.476; H -0.856 1.308 1.628; H 0.360 0.151 2.178; H -1.245 -0.408 1.784; N -0.104 1.000 -0.973; H -0.469 1.917 -0.781; H 0.179 0.869 -1.928"}}, {"species": "Me2C=CH2", "name": "isobutene", "formula": "C4H8", "smiles": "C=C(C)C", "spin": "singlet"}], "run_times": ["search over shapes, conformers and spins, with the learned potential OrbMol-v2, 3 runs (12 to 24 atoms): 18 to 84 s each on 4 vCPUs (AMD EPYC, Intel Xeon).", "PBE0-D3(BJ) relaxations and vibrations, in the DFT code (24 atoms): 118 s on 8 vCPUs (AMD EPYC).", "single points in four functionals, with PBE0's charges and bond orders, in the DFT code, 2 runs (24 atoms): 105 to 119 s each on 8 vCPUs (AMD EPYC).", "PBE0-D3(BJ) relaxations and vibrations, in the DFT code, 2 runs (12 atoms): 16 to 64 s each on 4 vCPUs (AMD EPYC).", "single points in four functionals, with PBE0's charges and bond orders, in the DFT code, 2 runs (12 atoms): 53 to 62 s each on 4 vCPUs (AMD EPYC).", "CCSD(T) in a triple-zeta basis, and MP2 in a quadruple-zeta one, in the DFT code, 2 runs (24 atoms): 317 to 326 s each on 32 vCPUs (AMD EPYC, Intel Xeon).", "CCSD(T) in a triple-zeta basis, and MP2 in a quadruple-zeta one, in the DFT code, 2 runs (12 atoms): 16 to 28 s each on 8 vCPUs (AMD EPYC).", "search for the saddle point, with the learned potential OrbMol-v2 (24 atoms): 552 s on 4 vCPUs (AMD EPYC).", "PBE0-D3(BJ) saddle search and vibrations, in the DFT code (24 atoms): 100 s on 8 vCPUs (AMD EPYC)."]}